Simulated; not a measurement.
{"formula": "CaYSi4", "space_group": "Immm", "property": "optical response and colour of a metal", "method": {"name": "r²SCAN", "program": "dft", "known_error": "In our tests on 21 metals, its reflectance near 633 nm missed the measured one by 4 percentage points in the median, but by 19 to 28 in copper, TiN and AuAl₂, and in an earlier test by 38 in VN."}, "notes": ["The spectrum is that of independent particles, without local fields or spin–orbit coupling. The free electrons' damping isn't calculated, but taken as 0.1 eV. The transitions between bands are smeared by 0.1 eV, and their lifetimes, which would smooth peaks and dips, are left out.", "A reflectance is a flat surface's at normal incidence, and the colour is that of its mirror reflection in daylight. They and ε are means over polarisations. The film is free-standing and has that mean ε, and the sunlight is AM1.5G. The sphere is far smaller than the wavelength, and a value for a range is a mean over photon energy.", "The lowest plasmon is taken as the first energy at which ε₁ rises through zero with an ε₂ under 2, or under 5 if that zero is sharp. The strongest peak of energy loss can lie far higher. Over 8 eV ε₁ often grazes zero, so the plasmon can be many eV wide, and another zero could have counted. Its energy hasn't been tested against measurement."], "caution": "The crystal's structure or ground state is in some doubt; see the notes after the results.", "structure": {"cell": {"a": 3.882, "b": 7.379, "c": 8.29}, "sites": [["Ca", "2a", 0, 0, 0], ["Y", "2c", 0.5, 0.5, 0], ["Si", "8l", 0, 0.3383, 0.2491]], "relaxed_in": "r²SCAN", "starting_structure": "a calculated one from the Alexandria database"}, "values": {"unscreened_plasma_energy_of_free_electrons_eV": 5.6, "least_unscreened_plasma_energy_over_polarisations_eV": 3.79, "polarisation_of_plasmon_and_onset": "along b", "lowest_plasmon_eV": 15.05, "interband_onset_eV": null, "reflectance_percent": {"450 nm": 51, "550 nm": 61, "633 nm": 68, "650 nm": 69}, "permittivity_at_633_nm": {"ε1": -14, "ε2": 14}, "interband_ε2": {"0.5 eV": 78, "0.75 eV": 61, "1 eV": 47, "1.25 eV": 34, "1.5 eV": 27, "2 eV": 13, "3 eV": 9.3, "5 eV": 9.2}, "plasmonic_quality_−ε1/ε2_at_633_nm": 1.0, "colour_CIELAB": {"L*": 83, "a*": 2, "b*": 10, "C*": 10}, "sunlight_absorbed_by_an_opaque_piece_percent": 33, "daylight_through_a_10_nm_film_percent": 33, "width_of_hyperbolic_range_eV": 0.0, "absorption_of_a_small_sphere_in_water_um2_per_um3": {"400 to 700 nm": 19, "700 to 1350 nm": 4.0}, "mean_interband_ε2_from_800_to_2500_nm": 47}, "ground_state": {"method": "r²SCAN", "program": "dft", "energy_above_hull_meV_per_atom": 91, "magnetic_order": "none"}, "notes_on_the_results": {"notes": ["The free electrons' plasma energy is 5.60 eV (5.1 along a, 7.3 along b and 3.8 along c). The plasmon is given for light polarised along b, where the crystal conducts best. With the transitions between bands, the lowest plasmon lies at 15.05 eV, where that polarisation's ε₁ rises through zero and ε₂, with the free electrons' part, is 0.14.", "Up to 8 eV, the mean ε₂ of the transitions between bands has a local peak of 11 at 4.1 eV. For light polarised along b, the ε₂ of the transitions between bands is already over 1 at 0.3 eV, the lowest energy that is looked at, so no onset is given. A clear window, in which it stays under 1 just above the plasmon, is looked for only where the plasmon lies under 5 eV.", "At 633 nm, by axis, ε is −8.4 + 16i along a, −28 + 14i along b and −5.1 + 11i along c. Depending on the polarisation, it reflects 62% along a, 85% along b and 56% along c, a contrast of 30 points by the unrounded values.", "The absorption of a small sphere of it in water has no strong, clear peak between 0.5 and 5 eV, but rises to 56 μm² per μm³ by 5 eV. The sphere's plasmon needs ε₁ near −3.5 and a small ε₂.", "From 2.36 eV to 4.80 eV, ε₁ is negative for one polarisation and positive for another. But to count as hyperbolic it has to be larger in size than ε₂ in both, and no such range is 0.05 eV wide. Within that stretch it comes nearest at 3.72 eV, where ε is 4.5 + 13i along a, −5.5 + 6.1i along b and 4.5 + 7.9i along c.", "The remaining notes are on the crystal's structure and ground state.", "Another structure of this formula, one built by analogy with a form of CaLaSi₄, in space group I-4m2, lies 47 meV per atom below the crystal."]}, "run_times": {"this_property": ["r²SCAN single point with independent-particle optics (6 atoms, 540 k-points, 270-point k-mesh for the optics, 65 bands, k·p interpolation between the k-points): 48 s on 4 vCPUs (Intel Xeon)."]}}